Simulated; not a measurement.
{"formula": "Sn2Se3S", "space_group": "Pmn2_1", "property": "refractive index and optical absorption", "method": {"name": "r²SCAN+rVV10 by independent particles, moved to HSE06's gap, without excitons, local fields, phonons or spin–orbit coupling", "program": "dft", "known_error": "In our tests on 54 crystals with direct gaps over 1.2 eV, it missed the refractive index measured below the gap by 3% on average, while Abbe numbers were about a quarter too high, and absorption near the edge was often only half the measured."}, "notes": ["Local fields would lower the index and the absorption most for light polarised perpendicular to its layers. In our tests on four layered semiconductors, that index less the one within the layers was 0.2 to 0.6 too high, so a large birefringence may be half the real one, and a small one many times too small or of the wrong sign.", "The onsets share the error of HSE06's gap. In our tests on 150 semiconductors to which it gave 1 to 4 eV, HSE06 missed the measured gap by 0.3 eV on average, and was up to about 1 eV too narrow in ionic ones."], "caution": "Some of these results are doubtful; see the notes after them.", "values": {"refractive_index_at_long_wavelengths": 2.95, "electronic_permittivity": 8.68, "refractive_index_at_589_nm": 3.49, "refractive_index_at_589_nm_by_polarisation": {"along a": 3.41, "along b": 3.43, "along c": 3.61}, "birefringence_at_long_wavelengths": 0.082, "birefringence_at_589_nm": 0.198, "abbe_number": null, "onset_of_direct_absorption_at_1_per_μm_eV": 1.84, "onset_above_band_gap_eV": 0.6, "onset_of_direct_absorption_at_10_per_μm_eV": 2.36, "direct_absorption_at_589_nm_per_μm": 3.5, "efficiency_of_an_ideal_solar_cell_0.5_μm_thick_by_direct_absorption_percent": 17.5}, "structure": {"cell": {"a": 3.785, "b": 6.55, "c": 12.393}, "sites": [["Sn", "2a", 0, 0.0819, 0], ["Sn", "2a", 0, 0.4143, 0.4991], ["Se", "2a", 0, 0.0816, 0.3717], ["Se", "2a", 0, 0.4158, 0.8719], ["Se", "2a", 0, 0.7491, 0.6283], ["S", "2a", 0, 0.7506, 0.1151]], "relaxed_in": "r²SCAN+rVV10", "starting_structure": "a calculated one from the Open Quantum Materials Database"}, "ground_state": {"method": "r²SCAN+rVV10", "program": "dft", "energy_above_hull_meV_per_atom": 7, "magnetic_order": "none"}, "notes_on_the_results": {"notes": ["Every transition is moved up by 0.39 eV, which makes the least direct gap 1.33 eV, as in HSE06. The band gap in HSE06 is 1.24 eV, and without phonons nothing is absorbed between the two.", "The transition across r²SCAN+rVV10's least direct gap, at Γ, is forbidden or nearly so: its Kane energy 2|p|²/m is under 0.01 eV. The first transition at that point whose mean Kane energy is 1 eV or more lies 0.79 eV higher.", "Direct absorption that is under 1 per μm, but can still matter in a thick piece, begins at the least direct gap of 1.33 eV.", "Some polarisation reaches 1 per μm at 1.79 eV, and at 1.89 eV all of them do, a spread of 0.09 eV. By axis, it is first reached at 1.79 eV along a, 1.89 eV along b and 1.87 eV along c.", "Up to 8 eV, the mean ε₂, smoothed by 0.1 eV, has peaks of 5.9 at 3.2 eV, 14 at 4.4 eV and 14 at 5.9 eV.", "Light of 589 nm lies above the direct gap, so the index there is the real part of a complex one, which we haven't tested and which can change fast with the wavelength. The mean index rises by 0.2055 from 656 to 486 nm, for an Abbe number of 12.1, which doesn't count, since the crystal absorbs at or near those wavelengths.", "Sunlight (AM1.5G) offers 38.0 mA/cm² above the band gap of 1.24 eV, of which a film 500 nm thick on a mirror, with no reflection at its front, absorbs 20.5 by direct transitions. With only the radiative loss of a perfect absorber with that gap, a film's efficiency would be 17.5%.", "Spin–orbit coupling, which is left out, narrows the least direct gap by 0.09 eV, and may move the onsets by as much.", "The remaining notes are on the crystal's structure and ground state.", "At its size, the gap in r²SCAN+rVV10 is typically 20 to 40% too narrow, by our tests, and can be under half the real one."]}, "run_times": {"this_property": ["HSE06 single point with band energies (12 atoms, 48 k-points, bands at 2 k-points): 43 s on 16 vCPUs (AMD EPYC).", "r²SCAN+rVV10 single point with independent-particle optics (12 atoms, 112 k-points, 56-point k-mesh for the optics, 138 bands, k·p interpolation between the k-points): 95 s on 4 vCPUs (AMD EPYC).", "r²SCAN+rVV10 single point with independent-particle optics (12 atoms, 112 k-points, 1 k-point for the optics, 19 empty bands): 56 s on 4 vCPUs (AMD EPYC).", "Together these used 22 vCPU-minutes."]}}